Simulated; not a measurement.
{"formula": "BaCa3Rh", "space_group": "P6_3/mmc", "property": "relaxed structure and formation energy", "method": {"name": "r²SCAN", "program": "dft", "known_error": "On alloys and other crystals with few anions or none in our tests, it missed measured formation enthalpies by 0.05 eV per atom and volumes by 1.5% on average. Its competing phases and elements may have used any of our builds. Put on one zero, their energies agreed within 0.13 meV per atom in nine of ten, but about one magnetic run in fifty ended in another state."}, "notes": ["A learned potential took the relaxation's first steps, and DFT finished it. No distortion of lower symmetry was looked for, except any that an order of spins or orbitals brings, so the crystal may be unstable against one.", "The hull is built from a list of measured and predicted phases of these elements, in the same method. Most of those were relaxed by a learned potential and then loosely by DFT, which in a few left the potential's cell as it was.", "In our tests the cohesive energies of 22 transition metals missed by 0.4 eV per atom on average, and a compound carries its elements' errors in proportion.", "The states at the Fermi level are averaged over about 0.1 eV.", "The formation energy is relative to bcc Ba, fcc Ca and fcc Rh.", "Our list of phases has no other structure of this formula, so none was compared.", "r²SCAN can give a metal moments that are too large, or that the real one lacks, and can choose the wrong order."], "values": {"formation_energy_eV_per_atom": -0.236, "energy_above_hull_meV_per_atom": 9, "cohesive_energy_eV_per_atom": 2.98, "band_gap_eV": 0.0, "states_at_fermi_level_per_eV_per_atom": 0.59, "unenhanced_sommerfeld_coefficient_mJ_per_K2_per_mol_of_atoms": 1.39, "density_g_per_cm3": 3.13, "volume_Å3_per_atom": 38.25, "magnetic_order": "ferromagnetic", "kind_of_order_is_decided_in_this_method": true, "net_moment_μB_per_formula_unit": 0.68, "dimensions_of_bonding": 3, "is_polar": false, "nearest_neighbours_Å": {"Ca–Rh": 2.78, "Ba–Ca": 4.09}, "neighbours": {"Ba": "12 Ca (6 at 4.09 and 6 at 4.13 Å) [anticuboctahedron]", "Ca": "2 Rh at 2.78 Å (71° apart), 6 Ca (2 at 3.92 and 4 at 3.95 Å) and 4 Ba (2 at 4.09 and 2 at 4.13 Å)", "Rh": "6 Ca at 2.78 Å [octahedron]"}, "shortest_distances_of_other_pairs_Å": {"Rh–Rh": 3.24}, "lowest_mixture_of_other_formulas": [{"formula": "Ca3Rh", "space_group": "Pnma", "share_of_atoms": 0.467, "formation_energy_eV_per_atom": -0.305, "structure_is_by_analogy": true}, {"formula": "Ca5Rh", "space_group": "Pnma", "share_of_atoms": 0.3, "formation_energy_eV_per_atom": -0.215, "structure_is_from": "the Materials Project"}, {"formula": "Ba6Rh", "space_group": "Pnma", "share_of_atoms": 0.233, "formation_energy_eV_per_atom": -0.163, "structure_is_from": "Alexandria"}], "energy_above_that_mixture_meV_per_atom": 9}, "structure": {"cell": {"a": 8.259, "c": 6.474}, "sites": [["Ba", "2c", "1/3", "2/3", 0.25], ["Ca", "6h", 0.8416, 0.6832, 0.25], ["Rh", "2a", 0, 0, 0]], "relaxed_in": "r²SCAN", "before_relaxation": {"source": "a calculated one from the Alexandria database", "space_group": "P6_3/mmc", "cell": {"a": 8.263, "c": 6.424}, "sites": [["Ba", "2c", "1/3", "2/3", 0.25], ["Ca", "6h", 0.8394, 0.6788, 0.25], ["Rh", "2a", 0, 0, 0]]}}, "run_times": {"relaxation_and_ground_state": ["The learned potential PET-MAD, first guess at the structure, which DFT may not use (10 atoms): 10 s on 4 vCPUs (Intel Xeon).", "r²SCAN single point, 7 runs (10 atoms): from 9 s (150 k-points, light settings) to 50 s (150 k-points, spin-polarised, light settings) on 4 vCPUs (AMD EPYC), summing to 2.9 min.", "r²SCAN single point, 3 runs (20 atoms, 108 k-points, spin-polarised, light settings): 72 s to 2.9 min each on 16 vCPUs (AMD EPYC), summing to 5.7 min.", "r²SCAN relaxation, 7 runs (10 atoms): from 9 s (288 k-points, 2 steps) to 28 s (150 k-points, spin-polarised, 6 steps) on 16 vCPUs (AMD EPYC), summing to 1.9 min.", "r²SCAN single point with band energies (10 atoms, 288 k-points, bands at 68 k-points, spin-polarised): 28 s on 16 vCPUs (AMD EPYC).", "Together these used 2.4 vCPU-hours."]}}